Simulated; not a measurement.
{"formula": "LaCrO4Cl", "space_group": "C2/m", "property": "electric field gradients and quadrupole couplings", "method": {"name": "r²SCAN", "program": "dft", "known_error": "In our tests on 74 crystals, 83 quadrupole couplings of various elements lay typically 10% from the measured ones, and within 25% four times in five, though small ones can be far off."}, "notes": ["The gradients are for atoms at rest. Vzz is the tensor's principal value of largest size. A coupling is the size of eQVzz/h, for the isotope's tabulated quadrupole moment Q (Stone, IAEA, INDC(NDS)-0833, 2021). A site's number counts its element's sites in the structure's order.", "The remaining notes are on the crystal's structure and ground state.", "The gap in r²SCAN is typically 20 to 30% too narrow, by our tests."], "caution": "Some of these results are doubtful; see the notes after them.", "values": {"sites": {"La": {"Vzz_1e21_V_per_m2": 0.7, "asymmetry": 0.59, "isotope": "139La", "quadrupole_coupling_size_MHz": 3.5, "highest_NQR_line_MHz": 0.723}, "Cr": {"Vzz_1e21_V_per_m2": 3.32, "asymmetry": 0.31, "isotope": "53Cr", "quadrupole_coupling_size_MHz": 12.0, "highest_NQR_line_MHz": 6.11}, "Cl": {"Vzz_1e21_V_per_m2": 2.98, "asymmetry": 0.11, "Vzz_axis": "at 39° to its shortest bond (to La)", "isotope": "35Cl", "quadrupole_coupling_size_MHz": 5.89, "highest_NQR_line_MHz": 2.95}, "O1": {"Vzz_1e21_V_per_m2": -3.49, "asymmetry": 0.99, "isotope": "17O", "quadrupole_coupling_size_MHz": 2.16, "highest_NQR_line_MHz": 0.573}, "O2": {"Vzz_1e21_V_per_m2": 3.36, "asymmetry": 0.89, "isotope": "17O", "quadrupole_coupling_size_MHz": 2.08, "highest_NQR_line_MHz": 0.561}, "O3": {"Vzz_1e21_V_per_m2": 4.32, "asymmetry": 0.88, "isotope": "17O", "quadrupole_coupling_size_MHz": 2.68, "highest_NQR_line_MHz": 0.721}}}, "structure": {"cell": {"a": 10.295, "b": 7.448, "c": 6.84, "beta": 104.2}, "sites": [["La", "4i", 0.2257, 0, 0.1276], ["Cr", "4i", 0.3631, 0, 0.7373], ["Cl", "4i", 0.0216, 0, 0.7603], ["O", "4i", 0.2863, 0, 0.501], ["O", "4i", 0.477, 0, 0.2388], ["O", "8j", 0.1821, 0.3253, 0.1421]], "relaxed_in": "r²SCAN", "starting_structure": "a calculated one from the Alexandria database"}, "ground_state": {"method": "r²SCAN", "program": "dft", "energy_above_hull_meV_per_atom": 0, "magnetic_order": "none"}, "notes_on_the_results": {"notes": ["By Löwdin's projections, Cl's p orbital along the axis of Vzz holds 1.76 electrons, and the two across it 1.85 each on average. These counts move charge from anions to cations, so they compare only between sites with like neighbours, and to about 0.03 electron. In our tests an imbalance of under 0.2 electron followed the gradient poorly.", "Where the asymmetry is near 1, Vzz's sign and axis say little."]}, "run_times": {"this_property": ["r²SCAN single point with electric field gradients (14 atoms, 160 k-points): 30 s on 4 vCPUs (Intel Xeon).", "r²SCAN single point (14 atoms, 160 k-points): 37 s on 4 vCPUs (Intel Xeon).", "Together these used 4.5 vCPU-minutes."]}}